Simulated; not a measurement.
{"material": "amorphous Mg₀.₆P₀.₄O₁.₆ on monolayer WS₂", "family": "amorphous insulators on monolayer channels", "design": {"channel": "WS2", "host": "Mg", "guest": "P", "share": 0.4, "nitrogen": 0}, "what": "one periodic stack of amorphous Mg₀.₆P₀.₄O₁.₆ and monolayer WS₂, with two interfaces", "formula": "Mg30W12H8O84P20S24", "method": "A stack is periodic, with one perfect trigonal prismatic sheet of 12 formula units between the two faces of a film of the insulator. The film was melted and quenched alone by the learned potential PET-MAD, with every mass set to 25 u, and four hydrogens on each face, which extra anions balance (two H₂O in an oxide). Restraints kept it within 21 Å, the anions apart, and each hydrogen on an anion near its face. That potential, with D3's dispersion, laid the sheet on the film and set the stack's height. Then r²SCAN+rVV10 relaxed its atoms for up to about eight steps at Γ, and r²SCAN at one other k-point lined up the sheet and the film's middle by the potentials at their atoms. The insulator's edges are medians over 6 cells of the glass alone, which PET-MAD quenched and r²SCAN relaxed. They are from PBE0 with 1/ε∞ of exact exchange, in one snapshot of PET-MAD's zero-point and 300 K vibrations. The sheet is cut from the 2H crystal, as r²SCAN+rVV10 relaxes that. Its edges are the free sheet's in HSE06, each moved as spin–orbit coupling moves r²SCAN's. The code is our DFT code, but for the crystal, the spin–orbit shifts and the glass's ε∞, which are VASP's.", "check_against_measurements": {"summary": "This method failed its check, against 20 barriers for holes by photoemission on MoS₂ and WS₂ of one or more layers. A change of insulator was 1.31 eV off (root mean square), where 0.5 was allowed and predicting no change gives 1.28. The values were 1.0 eV off, and the worst, one each of TiO₂ and ZnO, 2.5 eV. Three changes of channel on silica were 0.95 eV off, against 0.57. Six conduction edges by internal photoemission were from 0.4 eV too low to 1.4 eV too high. These figures are from before hydrogen was tethered to the anions in the melt. The channel's gap, which the barrier for electrons subtracts, is unchecked, as are the density, the permittivity and the bonds.", "properties": {}}, "caveats": ["The barriers rest on the dipoles of the film's faces, which the potential and the assumed amount of hydrogen set, and the standard errors leave that out. The potential feels no long-range field, and nothing keeps a film unpolarised. So a stack's barriers are for the film's middle, between faces whose own can differ by 2 eV. An insulator that is grown on a sheet may meet it quite differently, and its screening of the sheet's gap isn't included.", "A stack has a gap if r²SCAN gives it over 0.3 eV at its one k-point. The others are averaged in, and the mean is unsound if they are the majority.", "By our own rule, a cell is partly crystallised if its cations' strongest Bragg peak is over half a perfect crystal's. Glassy ones have 0.15 to 0.4 of it, and some lie between.", "The hybrid's gaps of these glasses can miss those of real films by about 2 eV either way. Silica's is 9.9 eV against a measured 8.9 (Afanas'ev and Stesmans, 2000).", "The quick quench leaves defects in some films, such as molecules of water, or silicon with under four anions."], "this_stack": {"electron_barrier_ev": 3.24, "hole_barrier_ev": 3.074, "r2scan_gap_at_one_k_point_ev": 2.347}, "mean_of_all_stacks": {"electron_barrier_ev": 3.251, "hole_barrier_ev": 3.06, "percent_with_a_gap": 62.5}, "partly_crystallised": false, "strongest_bragg_peak_of_the_cations": 0.198, "closest_pair_across_without_hydrogen": {"atoms": "S–O", "angstrom": 3.0}, "hydrogens_on_no_anion": 0, "oxygens_with_two_or_more_hydrogens": 1, "quench_ps": 15.6, "structure_from_learned_potential": {"lattice_angstrom": [[10.97, 0.0, 0.0], [-5.485, 9.5, 0.0], [0.0, 0.0, 26.497]], "sites_fractional": [["W", 0.1426, 0.6511, 0.0539], ["S", 0.809, 0.3187, 0.9955], ["S", 0.8086, 0.3175, 0.1132], ["W", 0.3092, 0.9844, 0.0535], ["S", 0.9759, 0.6513, 0.9952], ["S", 0.9766, 0.6517, 0.1133], ["W", 0.1426, 0.1499, 0.0539], ["S", 0.81, 0.8186, 0.995], ["S", 0.809, 0.8178, 0.1133], ["W", 0.3095, 0.4861, 0.0532], ["S", 0.9749, 0.1512, 0.997], ["S", 0.976, 0.1515, 0.1128], ["W", 0.4756, 0.8171, 0.0531], ["S", 0.1415, 0.4843, 0.9948], ["S", 0.1436, 0.4853, 0.113], ["W", 0.4777, 0.3186, 0.0534], ["S", 0.1422, 0.9842, 0.9949], ["S", 0.1435, 0.985, 0.1129], ["W", 0.643, 0.6513, 0.0539], ["S", 0.3087, 0.3173, 0.9948], ["S", 0.3098, 0.3187, 0.1109], ["W", 0.8076, 0.9826, 0.0544], ["S", 0.477, 0.6513, 0.9942], ["S", 0.4759, 0.6516, 0.1125], ["W", 0.6424, 0.1509, 0.054], ["S", 0.3087, 0.8176, 0.9945], ["S", 0.3102, 0.8186, 0.1125], ["W", 0.8091, 0.4853, 0.0544], ["S", 0.4765, 0.1509, 0.9946], ["S", 0.4758, 0.1513, 0.1125], ["W", 0.9758, 0.8177, 0.0542], ["S", 0.6438, 0.4855, 0.9947], ["S", 0.642, 0.4847, 0.1132], ["W", 0.9763, 0.3199, 0.0544], ["S", 0.6438, 0.9853, 0.9947], ["S", 0.6402, 0.9827, 0.1121], ["O", 0.989, 0.8943, 0.8724], ["P", 0.7035, 0.0478, 0.8109], ["P", 0.7244, 0.9791, 0.2458], ["P", 0.2206, 0.9621, 0.6636], ["O", 0.1399, 0.4936, 0.2651], ["O", 0.4216, 0.0338, 0.5216], ["O", 0.1032, 0.8376, 0.5074], ["Mg", 0.8535, 0.3483, 0.5512], ["O", 0.8144, 0.7831, 0.5193], ["O", 0.4277, 0.8524, 0.5926], ["Mg", 0.3558, 0.2196, 0.743], ["O", 0.7909, 0.4989, 0.5408], ["O", 0.3395, 0.5689, 0.4177], ["Mg", 0.9225, 0.7093, 0.5527], ["O", 0.733, 0.0483, 0.2979], ["Mg", 0.2665, 0.8523, 0.5552], ["Mg", 0.9039, 0.1329, 0.3417], ["Mg", 0.0229, 0.8928, 0.3801], ["O", 0.8398, 0.9303, 0.2428], ["O", 0.6581, 0.8943, 0.8052], ["P", 0.0448, 0.4764, 0.3093], ["O", 0.9505, 0.695, 0.8192], ["Mg", 0.7268, 0.0203, 0.4534], ["Mg", 0.9763, 0.6437, 0.659], ["P", 0.1861, 0.1377, 0.3416], ["O", 0.1013, 0.6786, 0.5874], ["O", 0.1165, 0.3404, 0.8274], ["O", 0.2032, 0.5502, 0.6325], ["P", 0.9911, 0.2386, 0.8559], ["O", 0.3394, 0.0587, 0.7015], ["O", 0.609, 0.6593, 0.7053], ["O", 0.3634, 0.7304, 0.3438], ["O", 0.514, 0.4456, 0.4303], ["O", 0.8583, 0.1812, 0.4063], ["O", 0.033, 0.142, 0.8882], ["P", 0.4486, 0.3238, 0.4679], ["O", 0.876, 0.1288, 0.8164], ["Mg", 0.312, 0.7479, 0.65], ["O", 0.6646, 0.8091, 0.4217], ["O", 0.8706, 0.7159, 0.6261], ["O", 0.5952, 0.4478, 0.6063], ["O", 0.9157, 0.5428, 0.7234], ["O", 0.9212, 0.0228, 0.4759], ["O", 0.2917, 0.9575, 0.4401], ["O", 0.0964, 0.194, 0.3128], ["Mg", 0.8822, 0.5655, 0.3801], ["P", 0.3047, 0.5834, 0.3638], ["O", 0.8096, 0.6227, 0.2567], ["O", 0.9386, 0.4434, 0.6198], ["O", 0.3717, 0.8933, 0.7891], ["Mg", 0.3444, 0.7072, 0.7632], ["O", 0.4237, 0.62, 0.5155], ["O", 0.1269, 0.107, 0.3967], ["P", 0.9164, 0.3094, 0.443], ["Mg", 0.8781, 0.9016, 0.6315], ["O", 0.0805, 0.4608, 0.5455], ["Mg", 0.5143, 0.0643, 0.5988], ["O", 0.8252, 0.2416, 0.4904], ["O", 0.9955, 0.5785, 0.3188], ["P", 0.6932, 0.4746, 0.2779], ["O", 0.6493, 0.0928, 0.8555], ["O", 0.8591, 0.9344, 0.3583], ["Mg", 0.6651, 0.6294, 0.636], ["O", 0.1477, 0.9935, 0.3218], ["O", 0.884, 0.4174, 0.8014], ["O", 0.9442, 0.9004, 0.7778], ["O", 0.6733, 0.4068, 0.8556], ["O", 0.2317, 0.7224, 0.4789], ["P", 0.7445, 0.7902, 0.3772], ["O", 0.0723, 0.3511, 0.4545], ["O", 0.6628, 0.7933, 0.6142], ["O", 0.1394, 0.4876, 0.3593], ["O", 0.5866, 0.8427, 0.2397], ["O", 0.6781, 0.1062, 0.7617], ["O", 0.903, 0.4319, 0.4238], ["O", 0.365, 0.5139, 0.3265], ["O", 0.9651, 0.3334, 0.7263], ["O", 0.3368, 0.9697, 0.8757], ["O", 0.6996, 0.9318, 0.521], ["Mg", 0.2328, 0.54, 0.4884], ["O", 0.5493, 0.4625, 0.2704], ["P", 0.0872, 0.5295, 0.5965], ["O", 0.931, 0.0097, 0.5702], ["O", 0.1382, 0.5568, 0.762], ["O", 0.6359, 0.6985, 0.3372], ["O", 0.5481, 0.0208, 0.4424], ["O", 0.3974, 0.5512, 0.7642], ["P", 0.0053, 0.8483, 0.8189], ["P", 0.6428, 0.3988, 0.5618], ["O", 0.0925, 0.9827, 0.6677], ["O", 0.7582, 0.0988, 0.2091], ["Mg", 0.7675, 0.3036, 0.8615], ["O", 0.2972, 0.2663, 0.4798], ["O", 0.7024, 0.4643, 0.3362], ["Mg", 0.7703, 0.2338, 0.2618], ["Mg", 0.6116, 0.889, 0.661], ["P", 0.4425, 0.05, 0.4653], ["O", 0.4815, 0.2066, 0.4477], ["Mg", 0.5215, 0.6342, 0.4559], ["Mg", 0.5368, 0.7758, 0.5586], ["O", 0.6265, 0.0781, 0.6607], ["P", 0.8441, 0.9346, 0.5235], ["O", 0.712, 0.3655, 0.2498], ["O", 0.9251, 0.3214, 0.3104], ["Mg", 0.8017, 0.159, 0.6999], ["O", 0.6419, 0.2603, 0.571], ["Mg", 0.7432, 0.8258, 0.755], ["O", 0.9226, 0.2922, 0.8915], ["P", 0.1646, 0.8059, 0.4603], ["O", 0.533, 0.3778, 0.5183], ["O", 0.1741, 0.8069, 0.6777], ["O", 0.5138, 0.409, 0.7381], ["P", 0.9757, 0.4642, 0.7532], ["P", 0.3294, 0.9868, 0.8171], ["Mg", 0.1012, 0.185, 0.4584], ["Mg", 0.2218, 0.3719, 0.2791], ["O", 0.1867, 0.2238, 0.7393], ["Mg", 0.1809, 0.3868, 0.7579], ["Mg", 0.7748, 0.5303, 0.7993], ["Mg", 0.026, 0.0531, 0.7239], ["Mg", 0.504, 0.4427, 0.3476], ["O", 0.2894, 0.9951, 0.6112], ["Mg", 0.4924, 0.0099, 0.7217], ["O", 0.1687, 0.9316, 0.8061], ["O", 0.4088, 0.1371, 0.8002], ["Mg", 0.5018, 0.7246, 0.2975], ["O", 0.8283, 0.7174, 0.3927], ["O", 0.0691, 0.7547, 0.4149], ["O", 0.8286, 0.9826, 0.6979], ["P", 0.537, 0.5545, 0.7499], ["O", 0.6547, 0.6244, 0.7905], ["O", 0.3385, 0.2529, 0.339], ["O", 0.324, 0.3477, 0.2247], ["O", 0.4448, 0.8136, 0.7047], ["H", 0.9349, 0.0007, 0.2517], ["H", 0.425, 0.3867, 0.2362], ["H", 0.3175, 0.3412, 0.1882], ["H", 0.788, 0.6972, 0.262], ["H", 0.433, 0.9973, 0.8855], ["H", 0.5818, 0.3861, 0.8663], ["H", 0.0092, 0.1423, 0.9243], ["H", 0.0096, 0.993, 0.8762]]}, "structure_after_r2scan": {"lattice_angstrom": [[10.97, 0.0, 0.0], [-5.485, 9.5, 0.0], [0.0, 0.0, 26.497]], "sites_fractional": [["W", 0.0832, 0.6263, 0.0521], ["S", 0.7499, 0.293, 0.9924], ["S", 0.7501, 0.2931, 0.1112], ["W", 0.2501, 0.9596, 0.0519], ["S", 0.9169, 0.6265, 0.9927], ["S", 0.9162, 0.6259, 0.1114], ["W", 0.0832, 0.125, 0.0516], ["S", 0.7499, 0.7928, 0.9928], ["S", 0.7495, 0.792, 0.1116], ["W", 0.2499, 0.4603, 0.0518], ["S", 0.9147, 0.1253, 0.994], ["S", 0.9176, 0.1264, 0.1108], ["W", 0.4163, 0.7927, 0.0519], ["S", 0.0837, 0.4607, 0.9928], ["S", 0.0834, 0.4598, 0.1114], ["W", 0.4176, 0.293, 0.0516], ["S", 0.0831, 0.9585, 0.9926], ["S", 0.0834, 0.9593, 0.1112], ["W", 0.5833, 0.6262, 0.052], ["S", 0.2503, 0.2933, 0.9925], ["S", 0.2497, 0.2922, 0.1098], ["W", 0.7485, 0.9581, 0.0524], ["S", 0.4168, 0.6264, 0.9926], ["S", 0.4165, 0.6262, 0.1112], ["W", 0.5835, 0.126, 0.052], ["S", 0.2495, 0.7927, 0.9927], ["S", 0.2501, 0.7931, 0.1113], ["W", 0.75, 0.4597, 0.0518], ["S", 0.4173, 0.1263, 0.9926], ["S", 0.417, 0.1264, 0.1112], ["W", 0.9164, 0.7926, 0.0521], ["S", 0.5838, 0.4601, 0.9924], ["S", 0.5835, 0.4594, 0.1112], ["W", 0.9171, 0.2941, 0.0519], ["S", 0.583, 0.9591, 0.9927], ["S", 0.5819, 0.9586, 0.1112], ["O", 0.9697, 0.8787, 0.8699], ["P", 0.7238, 0.0541, 0.812], ["P", 0.7292, 0.9813, 0.2444], ["P", 0.234, 0.9712, 0.6628], ["O", 0.1505, 0.4945, 0.2649], ["O", 0.4379, 0.0354, 0.5217], ["O", 0.1182, 0.8453, 0.5082], ["Mg", 0.8674, 0.355, 0.5509], ["O", 0.8286, 0.7895, 0.5204], ["O", 0.4446, 0.8584, 0.5961], ["Mg", 0.3794, 0.2298, 0.7427], ["O", 0.8066, 0.5073, 0.5413], ["O", 0.3485, 0.57, 0.4175], ["Mg", 0.938, 0.718, 0.5541], ["O", 0.7433, 0.0517, 0.2967], ["Mg", 0.2824, 0.8561, 0.5558], ["Mg", 0.9144, 0.1374, 0.3407], ["Mg", 0.0354, 0.8983, 0.3802], ["O", 0.8461, 0.935, 0.2395], ["O", 0.6809, 0.9012, 0.8068], ["P", 0.0552, 0.4778, 0.309], ["O", 0.995, 0.7119, 0.815], ["Mg", 0.7402, 0.0246, 0.453], ["Mg", 0.9877, 0.6491, 0.6604], ["P", 0.1973, 0.1419, 0.3405], ["O", 0.1152, 0.6849, 0.5881], ["O", 0.1385, 0.34, 0.8335], ["O", 0.2153, 0.5555, 0.6333], ["P", 0.0075, 0.2395, 0.8598], ["O", 0.3536, 0.0667, 0.7003], ["O", 0.6285, 0.6699, 0.7073], ["O", 0.3698, 0.7318, 0.3441], ["O", 0.5238, 0.4477, 0.4289], ["O", 0.8723, 0.1863, 0.4061], ["O", 0.0397, 0.1359, 0.8924], ["P", 0.4626, 0.3289, 0.4678], ["O", 0.8959, 0.1372, 0.8179], ["Mg", 0.3181, 0.7522, 0.6523], ["O", 0.6774, 0.8129, 0.4218], ["O", 0.8844, 0.7243, 0.6276], ["O", 0.6089, 0.4571, 0.6055], ["O", 0.9381, 0.5472, 0.7246], ["O", 0.9348, 0.0276, 0.4762], ["O", 0.3055, 0.9644, 0.4407], ["O", 0.1067, 0.1962, 0.311], ["Mg", 0.8948, 0.5698, 0.3796], ["P", 0.3134, 0.5847, 0.3637], ["O", 0.8249, 0.6338, 0.2572], ["O", 0.9507, 0.4489, 0.6201], ["O", 0.3669, 0.8854, 0.7927], ["Mg", 0.3602, 0.7121, 0.7657], ["O", 0.4354, 0.6259, 0.5152], ["O", 0.1394, 0.1145, 0.3957], ["P", 0.9296, 0.3143, 0.4428], ["Mg", 0.8902, 0.9107, 0.633], ["O", 0.0934, 0.467, 0.546], ["Mg", 0.5255, 0.0737, 0.5999], ["O", 0.8377, 0.2473, 0.4902], ["O", 0.009, 0.5822, 0.3185], ["P", 0.7081, 0.4844, 0.2771], ["O", 0.6689, 0.1001, 0.8565], ["O", 0.8708, 0.9396, 0.358], ["Mg", 0.6788, 0.6369, 0.6375], ["O", 0.16, 0.997, 0.3218], ["O", 0.9049, 0.4218, 0.8028], ["O", 0.9764, 0.9125, 0.7751], ["O", 0.7146, 0.4338, 0.862], ["O", 0.2452, 0.7291, 0.4795], ["P", 0.7567, 0.7949, 0.3768], ["O", 0.085, 0.3555, 0.455], ["O", 0.6746, 0.7996, 0.6152], ["O", 0.1485, 0.4859, 0.3589], ["O", 0.5923, 0.8437, 0.2396], ["O", 0.6941, 0.1087, 0.7628], ["O", 0.9174, 0.4374, 0.4235], ["O", 0.3762, 0.5177, 0.3263], ["O", 0.9775, 0.3327, 0.7269], ["O", 0.3873, 0.0003, 0.8777], ["O", 0.7125, 0.9371, 0.5209], ["Mg", 0.244, 0.5444, 0.4886], ["O", 0.564, 0.4718, 0.2695], ["P", 0.0997, 0.5349, 0.5971], ["O", 0.9427, 0.0169, 0.5708], ["O", 0.1575, 0.5526, 0.7634], ["O", 0.6473, 0.7042, 0.3369], ["O", 0.5609, 0.0242, 0.4413], ["O", 0.4252, 0.5638, 0.7693], ["P", 0.0285, 0.8599, 0.819], ["P", 0.6576, 0.4079, 0.5615], ["O", 0.11, 0.9977, 0.6656], ["O", 0.7554, 0.0989, 0.2077], ["Mg", 0.7882, 0.3117, 0.8639], ["O", 0.3114, 0.2685, 0.4804], ["O", 0.7154, 0.4703, 0.3353], ["Mg", 0.777, 0.2376, 0.2611], ["Mg", 0.6071, 0.8915, 0.6573], ["P", 0.4573, 0.0544, 0.4654], ["O", 0.4981, 0.2121, 0.4491], ["Mg", 0.5316, 0.6379, 0.4553], ["Mg", 0.5502, 0.7804, 0.5584], ["O", 0.6369, 0.0854, 0.662], ["P", 0.8574, 0.9408, 0.5241], ["O", 0.7289, 0.3775, 0.2482], ["O", 0.9332, 0.3237, 0.3097], ["Mg", 0.814, 0.1605, 0.7001], ["O", 0.6541, 0.2681, 0.5705], ["Mg", 0.7696, 0.8392, 0.7546], ["O", 0.9383, 0.2943, 0.8947], ["P", 0.1782, 0.8128, 0.4611], ["O", 0.5516, 0.3903, 0.5169], ["O", 0.1833, 0.8158, 0.6778], ["O", 0.5362, 0.4198, 0.7396], ["P", 0.9944, 0.4644, 0.7539], ["P", 0.3516, 0.9974, 0.8204], ["Mg", 0.1156, 0.1901, 0.4587], ["Mg", 0.2359, 0.3752, 0.2782], ["O", 0.2116, 0.2351, 0.7421], ["Mg", 0.2107, 0.3955, 0.765], ["Mg", 0.8102, 0.547, 0.8022], ["Mg", 0.05, 0.0703, 0.7232], ["Mg", 0.5159, 0.4473, 0.3467], ["O", 0.3029, 0.0, 0.6103], ["Mg", 0.5045, 0.018, 0.7243], ["O", 0.1942, 0.9658, 0.8217], ["O", 0.4371, 0.1383, 0.7954], ["Mg", 0.5103, 0.7282, 0.2978], ["O", 0.8412, 0.7222, 0.3917], ["O", 0.0826, 0.7616, 0.4157], ["O", 0.8515, 0.9946, 0.6989], ["P", 0.563, 0.5658, 0.7525], ["O", 0.686, 0.6359, 0.7911], ["O", 0.3494, 0.2579, 0.3368], ["O", 0.3418, 0.3626, 0.2223], ["O", 0.4525, 0.8202, 0.7065], ["H", 0.9411, 0.0039, 0.2494], ["H", 0.4431, 0.3989, 0.233], ["H", 0.3232, 0.33, 0.1878], ["H", 0.8018, 0.7075, 0.2618], ["H", 0.4874, 0.0287, 0.8808], ["H", 0.6376, 0.4354, 0.8783], ["H", 0.9992, 0.1262, 0.9266], ["H", 0.9958, 0.9774, 0.8773]]}, "definitions": "The barrier for holes is the channel's valence edge less the insulator's, and that for electrons is the insulator's conduction edge less the channel's. By our own rule, the glass's valence edge passes over one filled level for every 20 anions, which in oxides usually puts it 0.2 to 0.7 eV under the highest, and with nitrogen can put it further. Its conduction edge passes over up to as many empty levels that are spread over fewer than ten atoms.", "run_times": ["r²SCAN and HSE06 on the channel in our DFT code, 2 runs (3 to 12 atoms): 22 to 28 s each on 16 vCPUs (AMD EPYC, Intel Xeon).", "melt, quench and vibrations of the glass with PET-MAD, 6 runs (117 atoms): 2,552 to 2,746 s each on 4 vCPUs (AMD EPYC).", "r²SCAN relaxation of the glass in our DFT code, 6 runs (117 atoms): 123 to 1,277 s each on 16 vCPUs (AMD EPYC, Intel Xeon).", "levels of the glass in our DFT code, once with HSE06 and twice with dielectric-dependent PBE0, 6 runs (117 atoms): 252 to 378 s each on 16 vCPUs (AMD EPYC, Intel Xeon).", "melt and quench of the film with PET-MAD, 16 runs (142 atoms): 2,325 to 3,486 s each on 4 vCPUs (AMD EPYC).", "relaxation of the sheet on the film with PET-MAD and D3, 16 runs (178 atoms): 477 to 823 s each on 4 vCPUs (AMD EPYC, Intel Xeon).", "r²SCAN+rVV10 relaxation of the stack in our DFT code, 16 runs (178 atoms): 69 to 253 s each on 16 vCPUs (AMD EPYC, Intel Xeon)."]}